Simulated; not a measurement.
{"formula": "Mg2IrCu", "space_group": "P4/mmm", "property": "relaxed structure and formation energy", "method": {"name": "r²SCAN", "program": "our DFT code", "known_error": "On alloys and other crystals with few anions or none in our tests, it missed measured formation enthalpies by 0.05 eV per atom and volumes by 1.5% on average. Its competing phases and elements may have used any of our builds. Put on one zero, their energies agreed within 0.13 meV per atom in nine of ten, but about one magnetic run in fifty ended in another state."}, "notes": ["A learned potential took the relaxation's first steps, and DFT finished it. No distortion of lower symmetry was looked for, except any that an order of spins or orbitals brings, so the crystal may be unstable against one.", "The values with spin–orbit coupling rest on a further run, with no atom moved. All the others leave it out. In our tests on six compounds, our DFT code and VASP differed by 0.01 eV per atom on average in the coupling's effect on the formation energy.", "The hull is built from a list of measured and predicted phases of these elements, in the same method. Most of those were relaxed by a learned potential and then loosely by DFT, which in a few left the potential's cell as it was.", "In our tests the cohesive energies of 22 transition metals missed by 0.4 eV per atom on average, and a compound carries its elements' errors in proportion.", "The states at the Fermi level are averaged over about 0.1 eV.", "The formation energy is relative to hcp Mg, fcc Ir and fcc Cu."], "caution": "Some of these results are doubtful; see the notes after them.", "values": {"formation_energy_eV_per_atom": -0.259, "energy_above_hull_meV_per_atom": 32, "cohesive_energy_eV_per_atom": 3.87, "band_gap_eV": 0.0, "states_at_fermi_level_per_eV_per_atom": 0.3, "unenhanced_sommerfeld_coefficient_mJ_per_K2_per_mol_of_atoms": 0.72, "density_g_per_cm3": 8.53, "volume_Å3_per_atom": 14.82, "magnetic_order": "none", "formation_energy_with_spin_orbit_eV_per_atom": -0.243, "band_gap_with_spin_orbit_eV": 0.0, "states_at_fermi_level_with_spin_orbit_per_eV_per_atom": 0.32, "dimensions_of_bonding": 3, "is_polar": false, "nearest_neighbours_Å": {"Mg–Cu": 2.68, "Mg–Ir": 2.68}, "neighbours": {"Mg": "4 Ir at 2.68 Å, 4 Cu at 2.68 Å and 6 Mg (4 at 3.07 and 2 at 3.14 Å)", "Ir": "8 Mg at 2.68 Å, 4 Cu at 3.07 Å and 2 Ir at 3.14 Å", "Cu": "8 Mg at 2.68 Å, 4 Ir at 3.07 Å and 2 Cu at 3.14 Å"}, "lowest_mixture_of_other_formulas": [{"formula": "Mg2IrCu3", "space_group": "R-3m", "share_of_atoms": 0.5, "formation_energy_eV_per_atom": -0.215, "structure_is_from": "Alexandria"}, {"formula": "Mg3Ir", "space_group": "P6_3cm", "share_of_atoms": 0.333, "formation_energy_eV_per_atom": -0.35, "structure_is_from": "the Materials Project"}, {"formula": "MgIr", "space_group": "Cmce", "share_of_atoms": 0.167, "formation_energy_eV_per_atom": -0.401, "structure_is_from": "the Materials Project"}], "energy_above_that_mixture_meV_per_atom": 32}, "structure": {"cell": {"a": 4.342, "c": 3.143}, "sites": [["Mg", "2e", 0, 0.5, 0.5], ["Ir", "1a", 0, 0, 0], ["Cu", "1c", 0.5, 0.5, 0]], "relaxed_in": "r²SCAN", "before_relaxation": {"source": "a calculated one from the Alexandria database", "space_group": "P4/mmm", "cell": {"a": 4.402, "c": 3.155}, "sites": [["Mg", "2e", 0, 0.5, 0.5], ["Ir", "1a", 0, 0, 0], ["Cu", "1c", 0.5, 0.5, 0]]}}, "notes_on_the_results": {"notes": ["In a separate calculation of its elastic constants at 0 K, a strain lowered the structure's energy, so it came out mechanically unstable. These values are for it undistorted.", "Another structure of this formula, one built by analogy in space group Fm-3m, lies 2 meV per atom above the crystal, which counts as a tie, and has nearly the same volume.", "No lower state came from starting with parallel spins."]}, "run_times": {"relaxation_and_ground_state": ["The learned potential PET-MAD, first guess at the structure, which DFT may not use (4 atoms): 20 s on 4 vCPUs (AMD EPYC).", "Our DFT code, r²SCAN single point, 4 runs (4 atoms): from 4 s (144 k-points, spin-polarised) to 7 s (504 k-points, spin-polarised, light settings) on 4 vCPUs, summing to 23 s.", "Our DFT code, r²SCAN relaxation (4 atoms, 576 k-points, 5 steps): 10 s on 4 vCPUs (Intel Xeon).", "Our DFT code, r²SCAN relaxation (4 atoms, 3,388 k-points, 5 steps): 6 s on 16 vCPUs (AMD EPYC).", "Our DFT code, r²SCAN single point with band energies (4 atoms, 784 k-points, bands at 333 k-points): 6 s on 4 vCPUs (AMD EPYC).", "Our DFT code, r²SCAN single point with density of states (4 atoms, 2,662 k-points): 15 s on 4 vCPUs (Intel Xeon).", "Our DFT code, r²SCAN+SOC single point with density of states (4 atoms, 2,662 k-points): 9 s on 16 vCPUs (AMD EPYC).", "Together these used 8.9 vCPU-minutes."]}}